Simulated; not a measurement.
{"formula": "MoCo2Pt", "space_group": "I-4m2", "property": "electric field gradients and quadrupole couplings", "method": {"name": "r²SCAN", "program": "dft", "known_error": "These runs use the DFT code's usual PAW data, as the ground state did."}, "notes": ["The gradients are for atoms at rest. Vzz is the tensor's principal value of largest size. A coupling is the size of eQVzz/h, for the isotope's tabulated quadrupole moment Q (Stone, IAEA, INDC(NDS)-0833, 2021). A site's number counts its element's sites in the structure's order.", "Spin–orbit coupling is left out, which can move the gradients at and beside Pt. In our tests it moved some heavy elements' by next to nothing, and Bi's in Bi₂Se₃ by over half.", "We haven't compared a gradient at Pt with measurement, so the known error doesn't cover it.", "The gradients are those of the magnetic state, whose order, uneven filling of the orbitals or slight distortion can give a site a gradient or an asymmetry that the structure's symmetry forbids. Where it makes a site's atoms differ, the largest is given. An NQR line leaves out the hyperfine field of that order, which would split it.", "The remaining notes are on the crystal's structure and ground state.", "r²SCAN puts the magnetic metals Cr, Fe and Co too low in energy beside many of their compounds, so one that has been made can seem unstable, most of all where that element is among its competing phases.", "r²SCAN can give a metal moments that are too large, or that the real one lacks, and can choose the wrong order."], "caution": "Some of these results are doubtful; see the notes after them.", "values": {"sites": {"Mo": {"Vzz_1e21_V_per_m2": 3.23, "asymmetry": 0.0, "isotope": "95Mo", "quadrupole_coupling_size_MHz": 1.72, "highest_NQR_line_MHz": 0.515}, "Co1": {"Vzz_1e21_V_per_m2": -3.51, "asymmetry": 0.0, "isotope": "59Co", "quadrupole_coupling_size_MHz": 35.7, "highest_NQR_line_MHz": 7.64}, "Co2": {"Vzz_1e21_V_per_m2": 2.01, "asymmetry": 0.0, "isotope": "59Co", "quadrupole_coupling_size_MHz": 20.4, "highest_NQR_line_MHz": 4.37}, "Pt": {"Vzz_1e21_V_per_m2": -4.8, "asymmetry": 0.0, "Vzz_axis": "along c"}}}, "structure": {"cell": {"a": 3.713, "c": 7.574}, "sites": [["Mo", "2a", 0, 0, 0], ["Co", "2b", 0, 0, 0.5], ["Co", "2c", 0, 0.5, 0.25], ["Pt", "2d", 0, 0.5, 0.75]], "relaxed_in": "r²SCAN", "starting_structure": "a calculated one from the Alexandria database"}, "ground_state": {"method": "r²SCAN", "program": "dft", "energy_above_hull_meV_per_atom": 116, "magnetic_order": "ferromagnetic"}, "notes_on_the_results": {"notes": ["By Löwdin's projections in the DFT code, Pt's d orbitals hold 8.85 electrons, and dxy + dx²−y² − (dxz + dyz)/2 − dz² is +0.06, with z along the axis of Vzz. These counts move charge from anions to cations, so they compare only between sites with like neighbours, and to about 0.03 electron. A positive imbalance makes Vzz more positive, but uneven p orbitals, which aren't counted, often outweigh it.", "The gradient at Pt is what is left of large parts that cancel.", "At Mo, Co1 and Co2, a coarser mesh of k-points may change the gradient by up to a quarter, or by 0.04 × 10²¹ V/m² where it is small."]}, "run_times": {"this_property": ["r²SCAN single point with electric field gradients (4 atoms, 21,296 k-points, spin-polarised): 2.7 min on 16 vCPUs (Intel Xeon).", "r²SCAN single point with electric field gradients on a coarser k-mesh as a check (4 atoms, 7,776 k-points, spin-polarised): 2.0 min on 4 vCPUs (Intel Xeon).", "r²SCAN single point (4 atoms, 4,800 k-points, spin-polarised): 2.3 min on 4 vCPUs (AMD EPYC).", "Together these used 60 vCPU-minutes."]}}